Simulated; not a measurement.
{"formula": "YCo3Zn2", "space_group": "P6/mmm", "property": "Bader charges", "method": {"name": "r²SCAN, with Bader's analysis of the density", "program": "our DFT code", "known_error": "In our tests on over 100 crystals, our DFT code's and VASP's mean charges of an element differed by 0.01 e in the median, and by about 0.3 e at most, in perchlorates, where our DFT code's match a calculation with all the electrons."}, "notes": ["A Bader charge is not an oxidation state: in a salt it's usually smaller, and in an alloy it also counts how the atoms share the space.", "Our own script averages the atoms' charges, and gives any maximum of the density on a bond between two like atoms of a non-metal or metalloid to those atoms.", "Electrons between the atoms, as in an electride, count as an atom's unless the density has a maximum there.", "The remaining notes are on the crystal's structure and ground state.", "r²SCAN puts the magnetic metals Cr, Fe and Co too low in energy beside many of their compounds, so one that has been made can seem unstable, most of all where that element is among its competing phases.", "r²SCAN can give a metal moments that are too large, or that the real one lacks, and can choose the wrong order."], "structure": {"cell": {"a": 5.001, "c": 4.074}, "sites": [["Y", "1a", 0, 0, 0], ["Co", "3g", 0.5, 0, 0.5], ["Zn", "2c", "1/3", "2/3", 0]], "relaxed_in": "r²SCAN", "starting_structure": "a guess, made by putting other elements into a known structure and scaling its cell"}, "values": {"mean_charges_e": {"Y": 1.69, "Co": -0.38, "Zn": -0.28}, "mean_basin_volumes_Å3": {"Y": 14.9, "Co": 15.1, "Zn": 13.9}}, "ground_state": {"method": "r²SCAN", "program": "our DFT code", "energy_above_hull_meV_per_atom": 56, "magnetic_order": "ferromagnetic"}, "run_times": {"this_property": ["Our DFT code, r²SCAN single point with Bader charges (6 atoms, 1,200 k-points, spin-polarised): 55 s on 4 vCPUs (AMD EPYC)."]}}